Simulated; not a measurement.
{"formula": "C11H12N2O2", "space_group": "P2_1", "property": "electric field gradients and quadrupole couplings", "method": {"name": "r²SCAN+rVV10", "program": "dft", "known_error": "In our tests on 74 crystals, 83 quadrupole couplings of various elements lay typically 10% from the measured ones, and within 25% four times in five, though small ones can be far off."}, "notes": ["The gradients are for atoms at rest. Vzz is the tensor's principal value of largest size. A coupling is the size of eQVzz/h, for the isotope's tabulated quadrupole moment Q (Stone, IAEA, INDC(NDS)-0833, 2021). A site's number counts its element's sites in the structure's order.", "Our tests had no ²H, and no ¹⁴N in a molecule. Where water or a CH₃, NH₃ or NH₄ group turns, a measured coupling is an average, and can be far smaller.", "The remaining notes are on the crystal's structure and ground state.", "In a crystal of molecules, the gap in r²SCAN+rVV10 was typically 35 to 45% narrower than by G₀W₀ in our tests."], "values": {"sites": {"C1": {"Vzz_1e21_V_per_m2": 3.9, "asymmetry": 0.47}, "C2": {"Vzz_1e21_V_per_m2": 2.54, "asymmetry": 0.37}, "C3": {"Vzz_1e21_V_per_m2": 2.79, "asymmetry": 0.06}, "C4": {"Vzz_1e21_V_per_m2": 1.46, "asymmetry": 0.74}, "C5": {"Vzz_1e21_V_per_m2": 3.47, "asymmetry": 0.56}, "C6": {"Vzz_1e21_V_per_m2": 0.72, "asymmetry": 0.76}, "C7": {"Vzz_1e21_V_per_m2": 3.01, "asymmetry": 0.15}, "C8": {"Vzz_1e21_V_per_m2": 2.98, "asymmetry": 0.18}, "C9": {"Vzz_1e21_V_per_m2": 2.43, "asymmetry": 0.27}, "C10": {"Vzz_1e21_V_per_m2": 2.48, "asymmetry": 0.32}, "C11": {"Vzz_1e21_V_per_m2": -3.04, "asymmetry": 0.07}, "H1": {"Vzz_1e21_V_per_m2": 2.87, "asymmetry": 0.07, "isotope": "2H", "quadrupole_coupling_size_MHz": 0.198, "highest_NQR_line_MHz": 0.153}, "H2": {"Vzz_1e21_V_per_m2": 2.66, "asymmetry": 0.07, "isotope": "2H", "quadrupole_coupling_size_MHz": 0.184, "highest_NQR_line_MHz": 0.141}, "H3": {"Vzz_1e21_V_per_m2": 2.68, "asymmetry": 0.01, "isotope": "2H", "quadrupole_coupling_size_MHz": 0.185, "highest_NQR_line_MHz": 0.14}, "H4": {"Vzz_1e21_V_per_m2": 2.89, "asymmetry": 0.06, "isotope": "2H", "quadrupole_coupling_size_MHz": 0.2, "highest_NQR_line_MHz": 0.153}, "H5": {"Vzz_1e21_V_per_m2": 2.82, "asymmetry": 0.24, "isotope": "2H", "quadrupole_coupling_size_MHz": 0.195, "highest_NQR_line_MHz": 0.158}, "H6": {"Vzz_1e21_V_per_m2": 2.79, "asymmetry": 0.03, "isotope": "2H", "quadrupole_coupling_size_MHz": 0.193, "highest_NQR_line_MHz": 0.146}, "H7": {"Vzz_1e21_V_per_m2": 2.9, "asymmetry": 0.06, "isotope": "2H", "quadrupole_coupling_size_MHz": 0.201, "highest_NQR_line_MHz": 0.154}, "H8": {"Vzz_1e21_V_per_m2": 3.26, "asymmetry": 0.16, "isotope": "2H", "quadrupole_coupling_size_MHz": 0.225, "highest_NQR_line_MHz": 0.178}, "H9": {"Vzz_1e21_V_per_m2": 2.73, "asymmetry": 0.03, "isotope": "2H", "quadrupole_coupling_size_MHz": 0.189, "highest_NQR_line_MHz": 0.143}, "H10": {"Vzz_1e21_V_per_m2": 2.67, "asymmetry": 0.03, "isotope": "2H", "quadrupole_coupling_size_MHz": 0.185, "highest_NQR_line_MHz": 0.14}, "H11": {"Vzz_1e21_V_per_m2": 2.92, "asymmetry": 0.05, "isotope": "2H", "quadrupole_coupling_size_MHz": 0.202, "highest_NQR_line_MHz": 0.154}, "H12": {"Vzz_1e21_V_per_m2": 2.84, "asymmetry": 0.08, "isotope": "2H", "quadrupole_coupling_size_MHz": 0.196, "highest_NQR_line_MHz": 0.151}, "O1": {"Vzz_1e21_V_per_m2": -13.9, "asymmetry": 0.41, "isotope": "17O", "quadrupole_coupling_size_MHz": 8.6, "highest_NQR_line_MHz": 2.5}, "O2": {"Vzz_1e21_V_per_m2": -15.0, "asymmetry": 0.26, "isotope": "17O", "quadrupole_coupling_size_MHz": 9.29, "highest_NQR_line_MHz": 2.75}, "N1": {"Vzz_1e21_V_per_m2": -7.62, "asymmetry": 0.22, "Vzz_axis": "at 85° to the line to its nearest atom, an H", "isotope": "14N", "quadrupole_coupling_size_MHz": 3.76, "highest_NQR_line_MHz": 3.03}, "N2": {"Vzz_1e21_V_per_m2": -6.17, "asymmetry": 0.52, "Vzz_axis": "at 90° to the line to its nearest atom, an H", "isotope": "14N", "quadrupole_coupling_size_MHz": 3.05, "highest_NQR_line_MHz": 2.68}}}, "structure": {"cell": {"a": 4.799, "b": 9.873, "c": 10.199, "beta": 100.95}, "sites": [["C", "2a", 0.0109, 0, 0.3337], ["C", "2a", 0.0215, 0.6333, 0.4801], ["C", "2a", 0.1866, 0.0546, 0.9735], ["C", "2a", 0.2152, 0.699, 0.6024], ["C", "2a", 0.2043, 0.5602, 0.3946], ["C", "2a", 0.2492, 0.5875, 0.7083], ["C", "2a", 0.2716, 0.1861, 0.9519], ["C", "2a", 0.279, 0.9491, 0.9023], ["C", "2a", 0.4451, 0.2116, 0.8603], ["C", "2a", 0.4554, 0.9725, 0.8112], ["C", "2a", 0.4618, 0.605, 0.2107], ["H", "2a", 0.0515, 0.0334, 0.045], ["H", "2a", 0.1154, 0.2085, 0.5788], ["H", "2a", 0.1013, 0.7855, 0.6329], ["H", "2a", 0.2016, 0.2707, 1.0052], ["H", "2a", 0.2088, 0.7364, 0.2926], ["H", "2a", 0.2627, 0.6241, 0.8104], ["H", "2a", 0.2163, 0.846, 0.9189], ["H", "2a", 0.3058, 0.9836, 0.5091], ["H", "2a", 0.415, 0.7346, 0.579], ["H", "2a", 0.4356, 0.5237, 0.7082], ["H", "2a", 0.4686, 0.3896, 0.2413], ["H", "2a", 0.5101, 0.3142, 0.8431], ["O", "2a", 0.0936, 0.9098, 0.2668], ["O", "2a", 0.2854, 0.4429, 0.4208], ["N", "2a", 0.1397, 0.0374, 0.4575], ["N", "2a", 0.283, 0.6387, 0.2999]], "relaxed_in": "r²SCAN+rVV10", "starting_structure": "a measured one from the Crystallography Open Database"}, "ground_state": {"method": "r²SCAN+rVV10", "program": "dft", "energy_above_hull_meV_per_atom": 146, "magnetic_order": "none"}, "notes_on_the_results": {"notes": ["By Löwdin's projections, N1's p orbital along the axis of Vzz holds 1.61 electrons, and the two across it 1.23 each on average; N2's p orbital along the axis of Vzz holds 1.56 electrons, and the two across it 1.25 each on average. These counts move charge from anions to cations, so they compare only between sites with like neighbours, and to about 0.03 electron. In our tests such counts followed large changes of a gradient, but not always those of about 10%.", "The remaining notes are on the crystal's structure and ground state.", "Its volume ends 6% smaller than in the measured structure from which it began. The calculation leaves out thermal and zero-point expansion."]}, "run_times": {"this_property": ["r²SCAN+rVV10 single point with electric field gradients (54 atoms, 84 k-points): 25 s on 16 vCPUs (AMD EPYC).", "r²SCAN+rVV10 single point (54 atoms, 84 k-points): 38 s on 16 vCPUs (AMD EPYC).", "Together these used 17 vCPU-minutes."]}}